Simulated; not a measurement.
{"formula": "Ca2Pt7AlP3", "space_group": "I-4m2", "property": "surface energy and work function", "of": {"face": "(0 0 1)", "terminations": ["half a plane of Ca, with Pt at 1.09 Å beneath it as cut", "half a plane of Ca, with P at 1.19 Å beneath it as cut"]}, "method": {"name": "r²SCAN on a slab", "program": "dft", "known_error": "In our r²SCAN tests, work functions were 0.2 eV too low on average and up to 0.7 (37 faces of 16 crystals), and five elements' mean surface energies within 21% of measurement; compounds' are untested."}, "notes": ["The surface stress is rough: in our test on one face of a metal, it went from 0.8 to 1.9 N/m with the mesh and the thickness.", "The cut leaves half of one plane on each side, and a face that ends in a whole plane can have very different values.", "The cut breaks 18.7 Ca–P (3.02 to 3.08 Å) and 6.2 Pt–P (2.28 Å) bonds per nm², for the two new faces together.", "The slab's two sides differ, so its energy and stress are their means, and any pair of numbers is in the order of the terminations.", "The slab is bare and stoichiometric. A learned potential (PET-OMat) chose its cut and starting positions, from which r²SCAN relaxed it, with its middle held. A reconstruction may have been missed, and no other thickness was tried.", "The values leave out spin–orbit coupling."], "caution": "Some of these results are doubtful; see the notes after them.", "values": {"mean_surface_energy_J_per_m2": 1.31, "work_function_eV": [3.44, 2.51], "mean_tensile_surface_stress_averaged_over_directions_N_per_m": 1.3, "outer_atoms_move_out_from_slab_middle_A": [{"Ca": -0.93}, {"Ca": -0.34}]}, "structure": {"cell": {"a": 4.008, "c": 26.998}, "sites": [["Ca", "4e", 0, 0, 0.3339], ["Pt", "2a", 0, 0, 0], ["Pt", "4e", 0, 0, 0.2064], ["Pt", "4f", 0, 0.5, 0.0711], ["Pt", "4f", 0, 0.5, 0.5731], ["Al", "2b", 0, 0, 0.5], ["P", "2c", 0, 0.5, 0.25], ["P", "4e", 0, 0, 0.1219]], "relaxed_in": "r²SCAN", "starting_structure": "a calculated one from the Materials Project", "slab": {"atoms": 26, "thickness_A": 13.5, "surface_cell": {"a": 4.01, "b": 8.02, "gamma": 90.0}}}, "ground_state": {"method": "r²SCAN", "program": "dft", "energy_above_hull_meV_per_atom": 0, "magnetic_order": "none"}, "notes_on_the_results": {"notes": ["Relaxing moves Ca atoms by up to 2.2 Å, so the values are of a face that has rearranged, and may no longer end as it was cut.", "Another cut of this face gives 1.3 J/m², as the mean of its two sides."]}, "run_times": {"this_property": ["The learned potential PET-OMat, first guess at the structure, which DFT may not use (13 atoms): 8 s on 4 vCPUs (AMD EPYC).", "The learned potential PET-OMat, screening and relaxations of candidate slabs, 3 runs (at most 112 atoms): from 57 s (1 face) to 7.2 min (12 faces) on 16 vCPUs (AMD EPYC), summing to 9.7 min.", "r²SCAN relaxation in a fixed cell, 5 runs (cell with vacuum): from 20 s (13 atoms, 81 k-points, 5 steps) to 3.2 min (65 atoms, 21 k-points, 7 steps) on 16 vCPUs, summing to 9.5 min.", "r²SCAN single point, 10 runs: from 14 s (13 atoms, 196 k-points, cell with vacuum) to 3.3 min (26 atoms, 490 k-points) on 16 vCPUs, summing to 17 min.", "Together these used 9.6 vCPU-hours.", "These runs were for 5 cuts of its faces together."]}}